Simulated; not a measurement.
{"formula": "Cu3POSe3", "space_group": "Cm", "property": "point defect", "of": {"defect": "Cr on Cu's site", "site": ["Cu", "4b", 0.1694, 0.282, 0.5932]}, "method": {"name": "HSE06 supercell at one k-point, with the atoms held where r²SCAN left them after a search in PBEsol, and corrected for its size", "program": "VASP 6.6.1, with our DFT code for the band gap and the permittivities, our DFT code for the step to the valence-band top, and pydefect 0.10.1 for the correction", "known_error": "Twelve levels of V to Ni in five semiconductors, none an oxide or halide, lay 0.2 eV too near the valence band on average and up to 0.75. Any check of this hybrid's levels against measurement, here or in the notes, used r²SCAN's step from the supercell's highest filled level to the valence-band top. None was repeated with the hybrid's own step, which is used here. That step is calculated in our DFT code, and is taken to be the same in VASP."}, "notes": ["Only the nearest neighbours are listed, so longer bonds may be left out.", "The remaining notes are on the crystal's structure and ground state.", "r²SCAN binds monovalent Cu in oxides too weakly against divalent Cu and the metal, by about 0.1 eV for each Cu atom in our test against measurement. So it makes Cu₂O unstable against CuO and Cu, though the real one is stable.", "r²SCAN puts Cu's and Ag's filled d levels too high, so such a compound's gap is typically 0.6 to 1.1 eV too narrow, and can close."], "caution": "Some of these results are doubtful; see the notes after them.", "values": {"host_band_gap_eV": 1.27, "stable_charges": [1, 0], "transition_levels": [{"charges": "+1/0", "above_valence_band_eV": 0.58, "below_conduction_band_eV": 0.69}]}, "structure": {"cell": {"a": 8.215, "b": 7.454, "c": 6.353, "beta": 129.07}, "sites": [["Cu", "2a", 0, 0, 0], ["Cu", "4b", 0.1694, 0.282, 0.5932], ["P", "2a", 0.6441, 0, 0.1264], ["O", "2a", 0.5835, 0, 0.31], ["Se", "2a", 0.9981, 0, 0.364], ["Se", "4b", 0.0346, 0.264, 0.8372]], "relaxed_in": "r²SCAN", "starting_structure": "a calculated one from the Open Quantum Materials Database"}, "ground_state": {"method": "r²SCAN", "program": "our DFT code", "energy_above_hull_meV_per_atom": 122, "magnetic_order": "none"}, "notes_on_the_results": {"notes": ["Charges from +3 to −3 were calculated, in a supercell of 48 atoms whose images lie 9.9 Å apart. There, at one mean-value k-point, away from Γ, VASP relaxed 43 defect structures with PBEsol, and then, with r²SCAN, the best at each charge that the defect held. A relaxation stops, often at its first step in the second functional, once it is predicted to gain under 4 meV more in the first or 8 meV in the second, and that gain is counted. One that runs out of steps may have up to 50 meV left. The size correction (after Kumagai and Oba) uses a static permittivity of 9.6 to 15.2 by axis. Of two sites it is on the one that is lowest at a charge of +3, by 0.40 eV in PBEsol. Its other charges were started only there, and on another site its levels may differ.", "VASP then ran HSE06 on five of the defect's structures and on the perfect cell, with the atoms held. Those are the states that were stable in r²SCAN or might become so, with any other spin that lay lowest in PBEsol but that neither of the two could hold, and the hybrid hasn't tested any other charge. The valence-band top is the perfect cell's highest level, moved by HSE06's own step from its k-point to the true top, and the gap of 1.3 eV is HSE06's by our DFT code. The step from the perfect cell's highest filled level to the valence-band top is 0.46 eV, by two HSE06 runs in our DFT code on r²SCAN's structures: the perfect supercell at its one k-point, and the crystal's own cell on a k-mesh. Having only one k-point shifts that level, usually downwards through the exact exchange, and counting the step from it cancels that error.", "As the Fermi level rises through the gap, the defect's charge goes from +1 to 0. (+1/0) lies 0.58 eV above the valence-band top and 0.69 eV below the conduction-band bottom. No negative state was found to be stable in the gap (though the crossing (0/−1) lies only 0.21 eV inside the conduction band).", "Counting from the valence-band top, the study from r²SCAN's energies, in the same gap, has (+1/0) at 0.61 eV.", "At a charge of +1, with four unpaired electrons and 96% of the atoms' spin on one Cr, it has 1 O at 1.97 Å and 3 Se at 2.48 to 2.70 Å, where Cu had 1 O at 2.19 Å and 3 Se at 2.38 to 2.44 Å, and lies 0.6 Å off the site. At a charge of 0, with five unpaired electrons and 92% of the atoms' spin on one Cr, it has 1 O at 2.03 Å and 3 Se at 2.51 to 2.72 Å, where Cu had 1 O at 2.19 Å and 3 Se at 2.38 to 2.44 Å, and lies 0.5 Å off the site.", "In HSE06 some of the charge is in a band at a charge of +3, so that state is left out.", "At a charge of −3 at least one starting structure didn't settle, or rearranged the whole cell, and is left out. Where Cr has a partly filled d or f shell, its levels are less sure, since its structures and spins come from semilocal functionals, and a hybrid too can misplace such a shell."]}, "run_times": {"this_property": ["Our DFT code, r²SCAN single point (8 atoms, 60 k-points): 7 s on 4 vCPUs (Intel Xeon 6975P-C).", "Our DFT code, HSE06 single point with band energies (8 atoms, 5×5×5 k-mesh, bands at 2 k-points): 2.2 min on 16 vCPUs (AMD EPYC).", "Our DFT code, r²SCAN single point with band energies (8 atoms, 128 k-points, bands at 4 k-points): 18 s on 4 vCPUs (Intel Xeon 6975P-C).", "Our DFT code, r²SCAN DFPT Γ-point phonons, permittivity and Born charges with their ground state (8 atoms, 252 k-points, further k-points of its own for the field's response): 2.5 min on 16 vCPUs (AMD EPYC).", "pydefect, finite-size charge corrections, 51 runs: 2 to 3 s each on 4 vCPUs (AMD EPYC), summing to 2.1 min.", "Our DFT code, HSE06 single point of the perfect supercell for the step to the valence-band top (48 atoms, 1 k-point): 44 s on 16 vCPUs (Intel Xeon).", "Our DFT code, HSE06 single point with band edges for the step to the valence-band top (8 atoms, 150 k-points): 79 s on 16 vCPUs (Intel Xeon).", "Its runs, timed or not, include those on the perfect crystal, and the semilocal search for the defect's structures."]}}